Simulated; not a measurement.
{"formula": "C15H9Br3N2O2", "space_group": "P1", "property": "Bader charges", "method": {"name": "r²SCAN+rVV10, with Bader's analysis of the density", "program": "our DFT code", "known_error": "In our tests on over 100 crystals, our DFT code's and VASP's mean charges of an element differed by 0.01 e in the median, and by about 0.3 e at most, in perchlorates, where our DFT code's match a calculation with all the electrons."}, "notes": ["Sites are numbered by element in the order of the structure's list, and are given only where an element's atoms differ by 0.05 e or more.", "A Bader charge is not an oxidation state: in a salt it's usually smaller, and in an alloy it also counts how the atoms share the space.", "Our own script averages the atoms' charges, and gives any maximum of the density on a bond between two like atoms of a non-metal or metalloid to those atoms.", "The remaining notes are on the crystal's structure and ground state.", "In a crystal of molecules, the gap in r²SCAN+rVV10 was typically 35 to 45% narrower than by G₀W₀ in our tests."], "values": {"mean_charges_e": {"C": 0.26, "H": 0.14, "O": -1.23, "N": -1.33, "Br": -0.02}, "charges_of_unlike_sites_e": {"C1": -0.02, "C2": -0.02, "C3": -0.02, "C4": -0.02, "C5": -0.09, "C6": 0.45, "C7": 1.18, "C8": -0.03, "C9": 0.45, "C10": -0.03, "C11": -0.02, "C12": -0.02, "C13": -0.02, "C14": -0.07, "C15": 1.41, "C16": 0.44, "C17": 0.07, "C18": 1.18, "C19": 1.4, "C20": -0.07, "C21": -0.08, "C22": -0.02, "C23": 0.74, "C24": 0.44, "C25": -0.07, "C26": -0.07, "C27": -0.02, "C28": 0.06, "C29": -0.01, "C30": 0.73, "H1": 0.05, "H2": 0.08, "H3": 0.64, "H4": 0.06, "H5": 0.09, "H6": 0.12, "H7": 0.09, "H8": 0.07, "H9": 0.08, "H10": 0.06, "H11": 0.64, "H12": 0.08, "H13": 0.08, "H14": 0.08, "H15": 0.06, "H16": 0.08, "H17": 0.08, "H18": 0.11, "Br1": -0.04, "Br2": -0.05, "Br3": 0.01, "Br4": -0.01, "Br5": -0.04, "Br6": 0.0}, "mean_basin_volumes_Å3": {"C": 9.6, "H": 5.7, "O": 17.3, "N": 12.4, "Br": 35.2}}, "structure": {"cell": {"a": 8.948, "b": 9.555, "c": 10.557, "alpha": 72.32, "beta": 73.32, "gamma": 63.63}, "sites": [["C", "1a", 0, 0, 0], ["C", "1a", 0.0007, 0.738, 0.0318], ["C", "1a", 0.0202, 0.42, 0.3601], ["C", "1a", 0.0206, 0.0589, 0.342], ["C", "1a", 0.0489, 0.3822, 0.8332], ["C", "1a", 0.0554, 0.6535, 0.3644], ["C", "1a", 0.0833, 0.8827, 0.3652], ["C", "1a", 0.1746, 0.937, 0.9795], ["C", "1a", 0.1783, 0.6717, 0.012], ["C", "1a", 0.1862, 0.324, 0.3819], ["C", "1a", 0.221, 0.5561, 0.3895], ["C", "1a", 0.2647, 0.7729, 0.9836], ["C", "1a", 0.2863, 0.3914, 0.3974], ["C", "1a", 0.2904, 0.8886, 0.5684], ["C", "1a", 0.3218, 0.627, 0.4124], ["C", "1a", 0.3277, 0.8663, 0.4368], ["C", "1a", 0.3862, 0.9409, 0.6108], ["C", "1a", 0.429, 0.4489, 0.9928], ["C", "1a", 0.4479, 0.7082, 0.9491], ["C", "1a", 0.4595, 0.9021, 0.3462], ["C", "1a", 0.5215, 0.9691, 0.5202], ["C", "1a", 0.5234, 0.2735, 0.0078], ["C", "1a", 0.562, 0.9528, 0.3851], ["C", "1a", 0.7018, 0.4757, 0.915], ["C", "1a", 0.7749, 0.464, 0.7811], ["C", "1a", 0.8053, 0.4357, 0.0078], ["C", "1a", 0.9139, 0.9002, 0.0244], ["C", "1a", 0.9487, 0.4172, 0.74], ["C", "1a", 0.9546, 0.5828, 0.3513], ["C", "1a", 0.982, 0.3886, 0.9701], ["H", "1a", 0.0081, 0.0963, 0.4339], ["H", "1a", 0.1086, 0.1023, 0.2624], ["H", "1a", 0.1573, 0.4046, 0.0391], ["H", "1a", 0.2358, 0.1967, 0.3872], ["H", "1a", 0.245, 0.0117, 0.9582], ["H", "1a", 0.3585, 0.9571, 0.7133], ["H", "1a", 0.4142, 0.3201, 0.417], ["H", "1a", 0.4343, 0.2163, 0.0343], ["H", "1a", 0.5982, 0.2277, 0.0882], ["H", "1a", 0.6102, 0.2424, 0.9146], ["H", "1a", 0.8034, 0.9243, 0.323], ["H", "1a", 0.7771, 0.9501, 0.0398], ["H", "1a", 0.8266, 0.6566, 0.3327], ["H", "1a", 0.8976, 0.1129, 0.3115], ["H", "1a", 0.9291, 0.1267, 0.9962], ["H", "1a", 0.9329, 0.6611, 0.053], ["H", "1a", 0.9416, 0.3673, 0.3481], ["H", "1a", 1.0062, 0.4072, 0.6362], ["O", "1a", 0.0756, 0.3471, 0.0638], ["O", "1a", 0.4635, 0.5551, 0.4411], ["O", "1a", 0.5375, 0.7841, 0.9154], ["O", "1a", 0.6859, 0.9866, 0.2941], ["N", "1a", 0.241, 0.7943, 0.4001], ["N", "1a", 0.2643, 0.5093, 0.0188], ["N", "1a", 0.5218, 0.5418, 0.9545], ["N", "1a", 0.9917, 0.8172, 0.3499], ["Br", "1a", 0.1086, 0.8435, 0.69], ["Br", "1a", 0.2854, 0.3156, 0.7715], ["Br", "1a", 0.5011, 0.8785, 0.1672], ["Br", "1a", 0.6392, 0.5083, 0.6546], ["Br", "1a", 0.6564, 0.0328, 0.581], ["Br", "1a", 0.7024, 0.4466, 0.1893]], "relaxed_in": "r²SCAN+rVV10", "starting_structure": "a measured one from the Crystallography Open Database"}, "ground_state": {"method": "r²SCAN+rVV10", "program": "our DFT code", "energy_above_hull_meV_per_atom": 297, "magnetic_order": "none"}, "notes_on_the_results": {"notes": ["The basins leave out 5% of the cell, where the density is under 0.001 electrons per bohr³."]}, "run_times": {"this_property": ["Our DFT code, r²SCAN+rVV10 single point with Bader charges (62 atoms, 60 k-points): 74 s on 16 vCPUs (Intel Xeon)."]}}